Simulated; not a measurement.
{"formula": "GaTe", "space_group": "C2/m", "property": "the electronic and static permittivities, Born charges and optical vibrations at Γ", "method": {"name": "the dielectric response, starting from the crystal as relaxed in HSE06+D3", "program": "our DFT code", "as_run": ["Our DFT code calculated the response to a field and the vibrations at Γ by perturbation theory in HSE06+D3, for the relaxed crystal. The force constants come from a coarser k-mesh than usual, and are corrected by the change that r²SCAN shows between the two."], "in_general": "Perturbation theory gives the electronic permittivity and, except in most magnets, the Born charges. Where it can't take the ground state's functional, another stands in. Harmonic vibrations give the ions' part. Against measurements, r²SCAN's electronic permittivity was typically 5% off (HSE06's 2%), at worst 31% high or 66% low, and the top frequency 3%. Across 120 crystals, r²SCAN's static permittivity was typically 4% off below 20, and 21% above. Our DFT code gives the electrons' response and force constants. A repeat uses VASP. Our own scripts take slopes where runs give only forces or Berry phases, impose symmetry and sum rules, find the modes, and apply Gonze and Lee's formulas."}, "notes": ["Our DFT code calculated the response to a field and the vibrations at Γ by perturbation theory in HSE06+D3, for the relaxed crystal. The force constants come from a coarser k-mesh than usual, and are corrected by the change that r²SCAN shows between the two."], "caution": "Some of these results are doubtful; see the notes after them.", "values": {"electronic_permittivity": null, "static_permittivity": null, "refractive_index": null, "birefringence": null, "lowest_optical_vibration_at_Γ_in_cm⁻¹": null, "highest_vibration_at_Γ_without_the_longitudinal_shift_in_cm⁻¹": null, "highest_vibration_at_Γ_with_the_longitudinal_shift_in_cm⁻¹": null}, "structure": {"cell": {"a": 16.923, "b": 4.049, "c": 10.24, "beta": 102.78}, "sites": [["Ga", "4i", 0.0637, 0, 0.0825], ["Ga", "4i", 0.2566, 0, 0.7009], ["Ga", "4i", 0.3632, 0, 0.5783], ["Te", "4i", 0.0386, 0, 0.3306], ["Te", "4i", 0.3456, 0, 0.3176], ["Te", "4i", 0.3409, 0, 0.9511]], "relaxed_in": "HSE06+D3", "starting_structure": "a measured one from the Crystallography Open Database"}, "notes_on_the_results": {"notes": ["This tool's values are printed only as calculated, and are too unsure to count as results. The response to a field didn't converge with the k-points of our usual mesh, and a run on a finer one gave no result.", "Electronic permittivity ε∞, with the ions held: 9.33 along b, and from 8.04 to 9.33 in the plane of a and c, with a mean of 8.90. Well below the gap and above the vibrations, the mean gives a refractive index of 2.984, and the birefringence is 0.219. Light that passes straight through the layers has indices of 3.055 and 3.055, which differ by 0.000.", "Born charges in e, as means over directions: Ga1 +1.78 (principal values +1.19, +2.01 and +2.14), Ga2 +1.77 (principal values +0.83, +2.13 and +2.35), Ga3 +1.74 (principal values +0.84, +2.18 and +2.20), Te1 −1.82 (principal values −2.28, −2.13 and −1.05), Te2 −1.61 (principal values −2.24, −1.73 and −0.85), Te3 −1.87 (principal values −2.42, −2.17 and −1.00).", "Static permittivity, with the ions free and the cell held: 12.1 along b, and from 8.57 to 12.2 in the plane of a and c, with a mean of 11.0. For a field straight across the layers it is 8.58. Of the 2.07 that the ions add to the mean, 0.61 comes from the vibration at 186 cm⁻¹ (kinetic energy 63% Ga and 37% Te), 0.46 from that at 150 cm⁻¹ (54% Te and 46% Ga) and 0.33 from that at 205 cm⁻¹ (71% Ga and 29% Te). The polar vibrations' mean frequency, weighted by what each adds and taken over inverse squares, is 176 cm⁻¹. That leaves out those under 123 cm⁻¹, which together add only 0.09.", "Optical vibrations at Γ, without the longitudinal shift, run from 42 to 294 cm⁻¹, and number 33. The lowest one's kinetic energy is 62% Te and 38% Ga, and the highest one's 93% Ga. With the field that a long polar wave brings, the polar vibrations reach 286 cm⁻¹ at most, so the highest frequency is still the 294 of one that isn't polar."], "on_the_method": {"caveats": ["This tool's values are printed only as calculated, and are too unsure to count as results."]}}, "run_times": {"this_calculation": ["Our DFT code, HSE06+D3 DFPT Γ-point phonons with their ground state (12 atoms, 15 k-points): 52 min on 16 vCPUs (AMD EPYC).", "Our DFT code, r²SCAN DFPT Γ-point phonons with their ground state, 2 runs (12 atoms): 8.2 min (15 k-points) and 28 min (81 k-points) on 16 vCPUs (Intel Xeon).", "Our DFT code, HSE06 single point (12 atoms, 24 k-points): 3.8 min on 16 vCPUs (Intel Xeon).", "Our DFT code, HSE06 DFPT permittivity and Born charges with their ground state (12 atoms, 24 k-points): 20 min on 32 vCPUs (Intel Xeon).", "Our DFT code, r²SCAN DFPT permittivity and Born charges with their ground state, 2 runs (12 atoms): 88 s (24 k-points) and 7.6 min (81 k-points, 576-point k-mesh for the field's response in a reduced basis) on 16 vCPUs (AMD EPYC).", "Our DFT code, HSE06 DFPT permittivity and Born charges with their ground state, unfinished (12 atoms, 108 k-points): 10 h on 32 vCPUs (AMD EPYC).", "Together these used 358 vCPU-hours."]}}